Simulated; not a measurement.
{"film": "Ni", "face": "Ni(111)", "precursor": "Ni(Me-amd)2", "co_reactants": ["CH3CH(CH3)OH"], "abbreviations": {"HMe-amd": "N,N'-dimethylacetamidine, C4H10N2", "Me-amd": "N,N'-dimethylacetamidinate, C4H9N2"}, "about": "A calculated cycle of thermal atomic layer deposition (ALD), in growth on one face of the film itself, so it says nothing of nucleation on another material. Its values are calculated, and use a measurement only where they say so. The precursor and the process may never have been tried, and volatility wasn't calculated. * marks an adsorbed species, (g) a gas and (s) a solid. Formulas show which atoms are joined, and no multiple bonds.", "caveat": "In rev-vdW-DF2's tests of this slab with Cl, CO and an adatom, a finer k-mesh than the energies' moved an energy of adsorption by up to 0.01 eV (0.8%), a wider cell (where the site was the same) by 0.007 eV (0.4%), and more held layers by 0.01 eV (0.6%), where the percentages are of those energies' mean size. r²SCAN+rVV10 makes the clean slab a stronger magnet than rev-vdW-DF2 does (0.81 μB an atom against 0.65), and can stand apart on it: counted from CH₄ and H₂, it puts a C atom 0.48 eV higher, against at most 0.13 on the pure metals without spin.", "series": ["Thermal ALD on Ni(111) with CH3CH(CH3)OH, in which the metal's precursor changes", "Thermal ALD on Ni(111) from Ni(Me-amd)2, in which the co-reactant changes", "Thermal ALD from Ni(Me-amd)2 and CH3CH(CH3)OH, in which the film or its face changes"], "conditions": "Ni(Me-amd)2 at 10 Pa for 2 s, then CH3CH(CH3)OH at 100 Pa for 10 s, each followed by 5 s in vacuum.", "method": {"slab": "The slab was cut from the crystal at rev-vdW-DF2's lattice (a = 3.497 Å), and is 6.1 Å thick, with its lowest 50% of atoms held. It's a magnet in rev-vdW-DF2, with up to 0.7 μB on an atom, and the learned potentials that proposed its structures take no spin.", "dft": "Plane-wave PAW DFT in our DFT code. Each adsorbed fragment and each step was calculated alone on a slab about 11 to 14 Å wide. Learned potentials proposed poses and paths, and rev-vdW-DF2 gave the structures and the adsorbates' harmonic vibrations. r²SCAN+rVV10, optB88-vdW and RPBE are single points on those. optB88-vdW is close kin to rev-vdW-DF2, so their agreement shows little. RPBE has no dispersion, and can leave a molecule unbound on those structures, which acts as a false barrier to its landing, so its kinetics means little for bulky precursors.", "network": "The steps were listed by rule: the loss of each ligand, the scissions of small fragments, chosen transfers of H and of ligands, and the ways to volatile products. A step outside that list may be faster. A metal complex or silane that any of our cycles doses is taken only in the pose in which it lands, even where a step makes it on the face. Some have a form that is lower by 0.2 to about 2 eV, so such a step can be far too slow. A larger ligand breaks down only by the one or two routes that a rough search with the learned potential PET-MAD found easiest, and takes H in one order. That choice matters: for one Ru precursor, adding other cycles' carbon fragments cut the growth 7 to 600 times, and the precursor's own deposition thousands of times.", "rates": "Harmonic transition-state theory, on the adsorbates' own modes less a saddle's lowest, with those under 50 cm⁻¹ raised to that, and ideal gases with their full entropy. There's no tunnelling, and equivalent paths count once. Diffusion and a molecule's landing in its adsorbed state are assumed to have no barrier. An atom joins or leaves a solid, with no barrier, as a bare adatom. On a flat face a lone one usually lies well above the solid, so the last ligand may leave more easily at a real step or island. A metal atom can also do so with one of the face's O, as at a kink, and in a further run with one halogen. Either can give etching, which may or may not be real. Where DFT's layers of a compound film's own elements, or of Al or Zn, gather into islands, atoms also pass straight between those and the solids, which can speed etching as well as growth, though a step's values are a lone adatom's. Other atoms first have to leave theirs.", "simulation": "Our own mean-field rate equations, with 15 sites a nm² and nothing fitted to measurements, ran from the clean face for up to 100 cycles. Residues can go on building up for thousands, so even a growth that isn't marked as still changing may later fall, or stop. By-products never return, one with a metal, Si or B but no C or H leaves no faster than its vapour pressure in that functional allows (where it isn't also a reactant, and the calculated solids and 100 Pa of O2 can make it up; RPBE's is often many powers of ten above the others', and can give false etching), and the face keeps its structure. In a cycle, residues stay on top and block the face, and a solid that their chemical potentials favour is only noted. The precursor was also run by itself, on the steps that all its cycles on this face share, and once more with its metal's carbides, nitrides, oxides and phosphides free to grow and one atomic layer of the film within reach. Any carbon of its own can also become graphite, with no barrier, in a third such run, and in no other. In those three its own O, and its N except on a nitride, are crowded as its other fragments are. No other solid has a surface of its own, so the model can miss the growth of an oxide that ends a real window. The cycles ended sooner only where they repeated exactly, or were very slow to integrate. Any others are marked as still changing if their deposit varied by over 5% plus 0.005 atoms a nm² in the last 30, unless they swing. A swing's mean can depend on the time steps. Bare foreign adatoms that are under 1e-20 a site name no solid, unless the face also holds islands of them, or bare carbon chains.", "crowding": "A fragment's binding weakens as in DFT's layers of it, or of one with the same two or more atoms other than H, and steeply beyond the densest, which a small cell can make too sharp for a large ligand. Any other, and NH3, is raised by the layer's spreading pressure times its van der Waals footprint, and if it's volatile by at most its binding. Any attraction in DFT's layers is left out, unless single atoms gather into islands. A gas with a calculated vapour pressure counts as volatile above 1e-4 Pa, a sharp switch that can itself start or stop the growth. Only this cycle's own layers lend their curves, so another cycle on this face may crowd the same fragment differently. A molecule that may lie on top of the layer takes almost no room, so one that evaporates slowly can pile up past a layer. A metal complex's saddle is raised as its reactants are, and any other by the mean of its two sides. There are no hydrogen bonds between unlike species, so NH3 and H2O are hindered too much. In 5678 of our rev-vdW-DF2 calculations of a fragment or a saddle in a layer of another, made after this rule was chosen, the mean rise was 0.52 eV, and 0.80 eV by this rule, whose mean error was 0.50 eV (77% of the rises' mean size). 40% of those layers were of O, CO, Cl or F, and 75% on pure metals. A full layer can jam, since a step's products need their whole size in it, which can give a false lack of growth. Growth can be very sensitive to those sizes: making one residue 7% smaller cut one cycle's a hundredfold, and giving fragments that differ only in H their own sizes, in place of one, moved some onsets by over 200 K, in several functionals alike. The model also assumes that H crowds only H, that bare metal atoms crowd only each other, that a co-reactant's own O, N, halogen, Si, B, Al or Zn species crowd only each other (but for O beside a halide or oxide precursor), and that all the rest crowd each other. In DFT's layers those groups do crowd each other. The assumption stands in for a real layer's defects and for reactions on top of it, so the groups' amounts can add up to more than a real face holds. One further run has a single group. Where a layer was calculated in two cells, and its lone fragment binds more strongly in the wider one than in the narrower, that gain is left out, as is any smaller repulsion."}, "checks_against_measurements": ["This model missed our pass mark against published processes (70% of each outcome right, and temperatures within 50 K, better than guessing their median and 75% in order). So did an earlier version, whose cases guided its changes. It ran at its own doses, on flat faces, and is fitted to no case, but wasn't built blind to any. Growth counted, self-limited or not, at any temperature that the paper tried, unless one foreign solid stayed favoured. The figures are rev-vdW-DF2's. Its new cases are too few for a pass. Of 6 processes that grew the metal, it grew it in 3, but all of those are just old cases with one more dose. In 6 that grew an oxide or a nitride, it grew no metal, but nothing else either. For 7 precursors, its temperatures of decomposition were a mean 219 K from the published ones (42% of the absolute temperature; +162 K with its sign), or 120 K (23%; +40 K) if their carbon can become graphite, against 85 K for guessing their median. Many of the published ones are only upper bounds, and one is disputed. On the old cases, which are no test of the changes, it grew the metal in 19 of the 24 that did (RPBE in 4, and rev-vdW-DF2 in 2 if every adsorbate crowds every other), and wrongly in 3 of the 11 that didn't. It was off by 78 K (16%; +58 K) in 18 lowest reported temperatures of growth, against 47 K for guessing, and by 267 K (50%; +255 K) in 8 of decomposition, or 126 K (24%; +37 K) with graphite, against 86 K. Temperatures outside 50 to 650 °C count as those ends, and without graphite 9 of the 15 precursors didn't decompose below 650 °C. Most of the processes that grew the metal burn the ligands of Ru, Rh or Ir, and none confirms the model's growth from a chloride, or of a silicide or an aluminide.", "The model also missed our pass mark on published processes for Co, Cu, Ni, Pt, W and four nitrides, with no silicide or aluminide among them. They were listed beforehand, but the model was then changed after runs on closely related cycles, and a few weren't calculated. In rev-vdW-DF2 it grew the metal in 13 of 15 that did (7 if every adsorbate crowds every other, and 4 in RPBE), though two of those were only a Cu precursor's own decomposition. The count stayed at 13 until more of nitrogen's steps were added, which made it 14, but that came after these results had been seen, so the gain is no test. It grew the metal in just 2 of 12 more that had been set aside as poorer tests. It grew a conducting nitride in 2 of 10 that did, and only from 450 °C. Of 28 that gave an oxide, another nitride or nothing, it wrongly grew the conductor in 11 (4 with that crowding), and nothing in 14. With O₂ or O₃ as the only co-reactant, all 12 processes of Co, Cu, Ni and W really gave oxides, but it gave the metal in 7. It was off by a mean 122 K (23% of the absolute temperature; +89 K with its sign) in 11 lowest reported temperatures of growth, most of all on the nitrides, against 79 K for guessing their median. In 11 temperatures of decomposition, many only bounds and none on Cu or Ni, it was off by 264 K (51%; +264 K), or 135 K (26%; +84 K) with graphite, against 66 K. Those figures count as 650 °C the 2 that didn't grow below that, and the 7 that didn't decompose (1 with graphite).", "Against the tabulated enthalpies of 26 whole reactions of 12 precursors (halides, carbonyls and RuO₄), for each molecule of precursor, the mean absolute error was 1.57 eV (47% of the mean size) in rev-vdW-DF2, 1.59 (47%) in r²SCAN+rVV10, 1.94 (57%) in optB88-vdW and 1.76 (52%) in RPBE. Every one was too far uphill in every method, so the methods' spread doesn't show this error. VASP repeated three of them in all but RPBE, and was a further 0.05 to 0.36 eV uphill (2% to 13% of the error). In rev-vdW-DF2, 93 differences between them of over 0.3 eV (5.1 on average) were 15% off, and 95% had the right sign. So rev-vdW-DF2 missed our pass mark (0.5 eV and 15%). For 3 that burn two precursors' ligands, the mean absolute error was 5.53 eV (8.9% of the mean size) in rev-vdW-DF2, 4.46 (7.1%) in r²SCAN+rVV10, 5.67 (9.1%) in optB88-vdW and 4.88 (7.8%) in RPBE. So rev-vdW-DF2 missed our pass mark (the same).", "Against 15 barriers of small molecules on Ru, Rh, Ir and NiAl, derived from measurements (three are those of functionals that match molecular beams, one of them RPBE), the mean absolute error was 0.41 eV (46% of the mean size) in rev-vdW-DF2, 0.50 (55%) in r²SCAN+rVV10, 0.35 (39%) in optB88-vdW and 0.16 (18%) in RPBE. On average rev-vdW-DF2 put the 7 from the gas 0.56 eV (77%) too low, the 5 splittings on the surface 0.29 eV (31%) too low and the 3 recombinations 0.28 eV (22%) too high. In rev-vdW-DF2, 29 differences between them of over 0.2 eV (0.87 on average) were 58% off, and 86% had the right sign. So rev-vdW-DF2 missed our pass mark (0.2 eV and 25%, with differences under 50% off and 85% right in sign). RPBE met it. Trends between faces are barely tested. No measured case had a halogen, a precursor or a large ligand, or was on Mo or a silicide.", "Against 9 binding energies of H, O and small molecules on Ru, Rh and Ir, derived from measurements, the mean absolute error was 0.33 eV (29% of the mean size) in rev-vdW-DF2, 0.49 (43%) in r²SCAN+rVV10, 0.33 (29%) in optB88-vdW and 0.29 (25%) in RPBE. In rev-vdW-DF2, all of them were too strong. RPBE's error is mostly that of NH₃ and two alkanes, which it binds too weakly or not at all. In rev-vdW-DF2, 7 differences between them of over 0.2 eV (0.61 on average) were 25% off, and 100% had the right sign. So rev-vdW-DF2 missed our pass mark (0.2 eV and 25%, with differences under 50% off and 85% right in sign). Trends between faces are barely tested. No measured case had a halogen, a precursor or a large ligand, or was on Mo or a compound."], "this_network": {"fragments": 88, "steps": {"with a saddle": 134}, "layers": 17}, "how_steps_are_given": "Each functional's list is the reaction energy and the barrier (electronic, in eV), and log10 of the rate constant per second at 200, 300 and 400 °C. All are for the bare face, and count from reactants that lie apart, so crowding changes them. A rate is the constant times each reactant's coverage, and a landing's is for one site at its dose's pressure. The bonds and the prefactor are rev-vdW-DF2's, and the prefactor goes with the electronic barrier at 300 °C. The lists of fastest steps rank only scissions, chosen transfers and desorption, and not additions or most other reverse steps, which may be faster.", "cycle": {"simulation": "rev-vdW-DF2's at 400 °C", "outcome": "no growth of Ni, with solid C favoured", "route": "A closed route for one unit of film, which doesn't run at any useful rate. It's pieced together from the commonest steps in any of that simulation's cycles, with a preference for taking up a co-reactant and for ordinary by-products.", "net": {"reaction": "Ni(Me-amd)2(g) + 7 CH3CH(CH3)OH(g) → Ni(s) + 7 CH3C(CH3)O(g) + 2 N2(g) + 8 CH4(g)", "electronic energy, and free energy at 200, 300 and 400 °C with each gas at 1 bar, in eV": {"rev-vdW-DF2": [-1.93, -9.53, -10.89, -12.24], "r²SCAN+rVV10": [-1.72, -9.32, -10.68, -12.03], "optB88-vdW": [-2.28, -9.88, -11.24, -12.59], "RPBE": [-4.75, -12.35, -13.71, -15.06]}, "agreement": "The functionals agree on the sign at 300 °C, where they differ by up to 3.03 eV, or 26% of its mean size.", "by_other_methods": {"about": "Enthalpy at 298 K, partly from measurement. The gases and the solid's free atoms are in each method, in Gaussians, with rev-vdW-DF2's vibrations. The atoms condense by their elements' measured enthalpies of sublimation (CRC Handbook, 2000), and a compound forms from its elements in rev-vdW-DF2. It has no spin–orbit coupling, whose lowering of a heavy atom would put deposition further downhill. No rate or simulation uses it. Against the tabulated enthalpies of 12 reductions of gaseous halides and oxides by H₂, the mean absolute error was 0.46 eV (20% of the mean size) in ωB97M-V, 0.55 (23%) in ωB97M(2) and 0.35 (15%) in CCSD(T). So ωB97M-V missed our pass mark (0.5 eV and 15%). On the 26 reactions by which the slabs' methods were checked, the mean absolute error was 0.72 eV (21% of the mean size) in ωB97M-V, 0.85 (25%) in ωB97M(2) and 0.32 (9.4%) in CCSD(T). On the 3 that burn ligands, the mean absolute error was 1.68 eV (2.7% of the mean size) in ωB97M-V, 1.68 (2.7%) in ωB97M(2) and 0.32 (2.1%) in CCSD(T) (on the 1 that gave a value). No scored case had Rh or Ir. The double hybrid ωB97M(2) can break down on Ni and Co complexes: it gives 4.0 eV for Ni(CO)4 → Ni + 4 CO, over twice CCSD(T)'s 1.9. No scored case had Co.", "enthalpy_at_25_°C_eV": {"CCSD(T)": -3.15, "ωB97M-V": -3.59, "ωB97M(2)": -2.97}}}, "doses": [{"dose": "Ni(Me-amd)2", "sum": "Ni(Me-amd)2(g) + 14 CHC* → Ni(s) + 2 N2(g) + 8 CH4(g) + 14 C2*", "steps": [{"step": "Ni(Me-amd)2(g) → Ni(Me-amd)2*", "rev-vdW-DF2": [-3.37, 0.0, 3.7, 3.7, 3.7], "r²SCAN+rVV10": [-3.81, 0.0, 3.7, 3.7, 3.7], "optB88-vdW": [-3.37, 0.0, 3.7, 3.7, 3.7], "RPBE": [0.29, 0.29, -11.0, -10.4, -9.9]}, {"step": "Ni(Me-amd)2* → Ni(CH3NC(CH3)NCH2)(Me-amd)* + H*", "rev-vdW-DF2": [-0.22, 0.6, 8.1, 9.0, 9.6], "r²SCAN+rVV10": [-0.15, 0.65, 7.5, 8.5, 9.2], "optB88-vdW": [-0.14, 0.7, 7.0, 8.1, 8.9], "RPBE": [-0.05, 0.75, 6.5, 7.7, 8.5], "bonds_at_the_saddle": "C–H 1.52 Å", "log10_prefactor": 14.3}, {"step": "Ni(CH3NC(CH3)NCH2)(Me-amd)* → Ni(Me-amd)* + CH3NC(CH3)NCH2*", "note": "Its top is the highest of several saddles.", "rev-vdW-DF2": [0.31, 0.99, 4.6, 6.4, 7.7], "r²SCAN+rVV10": [0.08, 0.76, 7.0, 8.5, 9.5], "optB88-vdW": [0.18, 0.97, 4.9, 6.7, 7.9], "RPBE": [-0.65, 0.55, 9.3, 10.3, 11.1], "bonds_at_the_saddle": "Ni–N 2.63 Å", "log10_prefactor": 15.2}, {"step": "Ni(Me-amd)* → Ni* + Me-amd*", "rev-vdW-DF2": [0.19, 0.41, 8.8, 9.5, 10.0], "r²SCAN+rVV10": [0.18, 0.51, 7.7, 8.6, 9.3], "optB88-vdW": [0.21, 0.4, 8.9, 9.6, 10.1], "RPBE": [0.19, 0.33, 9.6, 10.2, 10.6], "bonds_at_the_saddle": "Ni–N 3.47 Å", "log10_prefactor": 13.1}, {"step": "Me-amd* → CH3NC(CH3)NCH2* + H*", "rev-vdW-DF2": [-0.19, 0.55, 8.7, 9.5, 10.1], "r²SCAN+rVV10": [-0.1, 0.64, 7.8, 8.7, 9.4], "optB88-vdW": [-0.12, 0.65, 7.6, 8.6, 9.3], "RPBE": [-0.04, 0.69, 7.3, 8.3, 9.1], "bonds_at_the_saddle": "C–H 1.52 Å", "log10_prefactor": 14.4}, {"step": "CH3NC(CH3)NCH2* → CH3NC(CH3)NCH* + H*", "times": "2", "rev-vdW-DF2": [-0.09, 0.57, 8.6, 9.4, 10.0], "r²SCAN+rVV10": [-0.03, 0.6, 8.2, 9.1, 9.8], "optB88-vdW": [0.01, 0.68, 7.4, 8.5, 9.2], "RPBE": [0.04, 0.68, 7.4, 8.5, 9.2], "bonds_at_the_saddle": "C–H 1.62 Å", "log10_prefactor": 14.4}, {"step": "CH3NC(CH3)NCH* → CH3NC(CH3)NC* + H*", "times": "2", "rev-vdW-DF2": [-0.38, 0.49, 9.2, 9.9, 10.4], "r²SCAN+rVV10": [-0.22, 0.64, 7.6, 8.6, 9.3], "optB88-vdW": [-0.38, 0.5, 9.0, 9.8, 10.3], "RPBE": [-0.53, 0.31, 11.1, 11.5, 11.7], "bonds_at_the_saddle": "C–H 1.45 Å", "log10_prefactor": 14.2}, {"step": "CH3NC(CH3)NC* → CH2NC(CH3)NC* + H*", "times": "2", "rev-vdW-DF2": [0.06, 0.78, 5.8, 6.9, 7.8], "r²SCAN+rVV10": [0.16, 0.83, 5.2, 6.5, 7.4], "optB88-vdW": [0.13, 0.89, 4.6, 6.0, 6.9], "RPBE": [0.33, 1.03, 3.2, 4.8, 5.9], "bonds_at_the_saddle": "C–H 1.54 Å", "log10_prefactor": 13.8}, {"step": "CH2NC(CH3)NC* → CHNC(CH3)NC* + H*", "times": "2", "rev-vdW-DF2": [-0.18, 0.5, 9.0, 9.7, 10.2], "r²SCAN+rVV10": [-0.24, 0.44, 9.7, 10.3, 10.7], "optB88-vdW": [-0.07, 0.62, 7.7, 8.7, 9.4], "RPBE": [-0.06, 0.67, 7.2, 8.3, 9.0], "bonds_at_the_saddle": "C–H 1.64 Å", "log10_prefactor": 14.1}, {"step": "CHNC(CH3)NC* → CNC(CH3)NC* + H*", "times": "2", "rev-vdW-DF2": [-0.72, 0.18, 13.0, 13.1, 13.1], "r²SCAN+rVV10": [-0.7, 0.17, 13.0, 13.1, 13.1], "optB88-vdW": [-0.7, 0.22, 12.5, 12.8, 12.9], "RPBE": [-0.85, 0.03, 13.0, 13.1, 13.1], "bonds_at_the_saddle": "C–H 1.44 Å", "log10_prefactor": 14.6}, {"step": "CNC(CH3)NC* → CNC(CH2)NC* + H*", "times": "2", "rev-vdW-DF2": [0.64, 1.73, -4.0, -1.2, 0.9], "r²SCAN+rVV10": [0.63, 1.79, -4.7, -1.7, 0.4], "optB88-vdW": [0.65, 1.74, -4.2, -1.3, 0.8], "RPBE": [0.76, 2.08, -7.8, -4.3, -1.8], "bonds_at_the_saddle": "C–H 1.83 Å", "log10_prefactor": 14.0}, {"step": "CNC(CH2)NC* → CH2CNC* + CN*", "times": "2", "rev-vdW-DF2": [0.76, 1.44, -1.5, 1.1, 2.8], "r²SCAN+rVV10": [0.4, 1.38, -0.8, 1.6, 3.3], "optB88-vdW": [0.84, 1.5, -2.1, 0.6, 2.4], "RPBE": [1.3, 1.95, -6.9, -3.4, -0.9], "bonds_at_the_saddle": "C–N 1.92 Å", "log10_prefactor": 13.8}, {"step": "CH2CNC* → CH2C* + CN*", "times": "2", "rev-vdW-DF2": [-0.59, 0.42, 9.3, 10.0, 10.6], "r²SCAN+rVV10": [-0.79, 0.41, 9.4, 10.2, 10.7], "optB88-vdW": [-0.61, 0.4, 9.5, 10.2, 10.7], "RPBE": [-0.59, 0.4, 9.5, 10.3, 10.8], "bonds_at_the_saddle": "N–C 1.84 Å", "log10_prefactor": 13.7}, {"step": "CH2C* → CHC* + H*", "times": "2", "rev-vdW-DF2": [-0.03, 0.84, 5.4, 6.7, 7.6], "r²SCAN+rVV10": [-0.11, 0.75, 6.3, 7.5, 8.3], "optB88-vdW": [0.08, 0.96, 4.1, 5.6, 6.7], "RPBE": [0.16, 1.01, 3.6, 5.2, 6.4], "bonds_at_the_saddle": "C–H 1.34 Å", "log10_prefactor": 14.1}, {"step": "CHC* → CH* + C*", "times": "8", "rev-vdW-DF2": [0.44, 1.3, -0.6, 1.7, 3.4], "r²SCAN+rVV10": [0.66, 1.51, -2.8, -0.1, 1.8], "optB88-vdW": [0.42, 1.31, -0.7, 1.6, 3.3], "RPBE": [0.5, 1.35, -1.1, 1.3, 3.1], "bonds_at_the_saddle": "C–C 1.96 Å", "log10_prefactor": 13.2}, {"step": "CHC* → C2* + H*", "times": "8", "rev-vdW-DF2": [0.51, 1.3, 1.0, 3.1, 4.7], "r²SCAN+rVV10": [0.42, 1.28, 1.2, 3.3, 4.8], "optB88-vdW": [0.53, 1.35, 0.4, 2.6, 4.2], "RPBE": [0.57, 1.35, 0.4, 2.7, 4.3], "bonds_at_the_saddle": "C–H 1.46 Å", "log10_prefactor": 14.5}, {"step": "CN* → C* + N*", "times": "4", "rev-vdW-DF2": [0.42, 1.86, -6.9, -3.5, -1.1], "r²SCAN+rVV10": [0.78, 2.25, -11.0, -6.9, -4.0], "optB88-vdW": [0.45, 1.9, -7.3, -3.9, -1.4], "RPBE": [0.55, 1.95, -7.8, -4.2, -1.7], "bonds_at_the_saddle": "C–N 1.88 Å", "log10_prefactor": 12.9}, {"step": "CH* + H* → CH2*", "times": "8", "rev-vdW-DF2": [0.38, 0.66, 6.4, 7.7, 8.6], "r²SCAN+rVV10": [0.29, 0.65, 6.6, 7.9, 8.7], "optB88-vdW": [0.36, 0.67, 6.3, 7.6, 8.5], "RPBE": [0.33, 0.65, 6.6, 7.9, 8.7], "bonds_at_the_saddle": "C–H 1.67 Å", "log10_prefactor": 13.6}, {"step": "CH2* + H* → CH3*", "times": "8", "rev-vdW-DF2": [-0.02, 0.63, 6.8, 8.0, 8.9], "r²SCAN+rVV10": [-0.12, 0.62, 6.9, 8.1, 8.9], "optB88-vdW": [-0.07, 0.63, 6.8, 8.0, 8.9], "RPBE": [-0.12, 0.61, 7.0, 8.2, 9.0], "bonds_at_the_saddle": "C–H 1.74 Å", "log10_prefactor": 13.5}, {"step": "CH3* + H* → CH4*", "times": "8", "rev-vdW-DF2": [0.14, 0.92, 4.3, 6.1, 7.4], "r²SCAN+rVV10": [0.25, 1.09, 2.4, 4.6, 6.1], "optB88-vdW": [-0.02, 0.85, 5.0, 6.7, 7.9], "RPBE": [-0.42, 0.72, 6.4, 7.8, 8.9], "bonds_at_the_saddle": "C–H 1.56 Å", "log10_prefactor": 14.1}, {"step": "CH4* → CH4(g)", "times": "8", "rev-vdW-DF2": [0.13, 0.13, 11.5, 11.5, 11.5], "r²SCAN+rVV10": [0.16, 0.16, 11.1, 11.2, 11.3], "optB88-vdW": [0.17, 0.17, 11.0, 11.1, 11.2], "RPBE": [-0.08, 0.0, 13.0, 13.1, 13.0], "log10_prefactor": 12.7}, {"step": "2 C* → C2*", "times": "6", "rev-vdW-DF2": [-0.36, 1.11, 1.7, 3.7, 5.2], "r²SCAN+rVV10": [-0.66, 1.13, 1.5, 3.5, 5.0], "optB88-vdW": [-0.37, 1.12, 1.6, 3.6, 5.1], "RPBE": [-0.51, 1.05, 2.4, 4.3, 5.6], "bonds_at_the_saddle": "C–C 2.00 Å", "log10_prefactor": 13.5}, {"step": "2 N* → N2*", "times": "2", "rev-vdW-DF2": [0.0, 1.95, -6.9, -3.3, -0.8], "r²SCAN+rVV10": [-0.1, 2.0, -7.4, -3.7, -1.1], "optB88-vdW": [-0.09, 1.96, -7.0, -3.4, -0.8], "RPBE": [-0.5, 1.91, -6.5, -2.9, -0.5], "bonds_at_the_saddle": "N–N 1.73 Å", "log10_prefactor": 13.9}, {"step": "N2* → N2(g)", "times": "2", "rev-vdW-DF2": [0.53, 0.53, 10.0, 10.9, 11.4], "r²SCAN+rVV10": [0.59, 0.59, 9.5, 10.4, 11.0], "optB88-vdW": [0.53, 0.53, 10.0, 10.9, 11.4], "RPBE": [0.09, 0.09, 13.0, 13.1, 13.1], "log10_prefactor": 15.6}, {"step": "Ni* → Ni(s)", "reaction_energy_eV": {"rev-vdW-DF2": -1.17, "r²SCAN+rVV10": -1.26, "optB88-vdW": -1.11, "RPBE": -1.05}}]}, {"dose": "CH3CH(CH3)OH", "sum": "7 CH3CH(CH3)OH(g) + 14 C2* → 7 CH3C(CH3)O(g) + 14 CHC*", "steps": [{"step": "CH3CH(CH3)OH(g) → CH3CH(CH3)OH*", "times": "7", "rev-vdW-DF2": [-0.72, 0.0, 5.0, 5.0, 4.9], "r²SCAN+rVV10": [-0.9, 0.0, 5.0, 5.0, 4.9], "optB88-vdW": [-0.81, 0.0, 5.0, 5.0, 4.9], "RPBE": [0.09, 0.09, -0.1, 0.3, 0.6]}, {"step": "CH3CH(CH3)OH* → CH3CH(CH3)O* + H*", "times": "7", "rev-vdW-DF2": [-0.68, 0.85, 5.9, 7.2, 8.1], "r²SCAN+rVV10": [-0.93, 0.76, 6.9, 8.0, 8.8], "optB88-vdW": [-0.66, 0.89, 5.5, 6.8, 7.8], "RPBE": [-0.32, 1.07, 3.6, 5.3, 6.5], "bonds_at_the_saddle": "O–H 1.26 Å", "log10_prefactor": 14.7}, {"step": "CH3CH(CH3)O* → CH3C(CH3)O* + H*", "times": "7", "rev-vdW-DF2": [0.26, 0.86, 5.7, 7.0, 7.9], "r²SCAN+rVV10": [0.39, 0.96, 4.6, 6.1, 7.2], "optB88-vdW": [0.34, 0.96, 4.7, 6.2, 7.2], "RPBE": [0.52, 1.05, 3.7, 5.3, 6.5], "bonds_at_the_saddle": "C–H 1.56 Å", "log10_prefactor": 14.6}, {"step": "CH3C(CH3)O* → CH3C(CH3)O(g)", "times": "7", "rev-vdW-DF2": [0.79, 0.79, 10.3, 11.7, 12.6], "r²SCAN+rVV10": [1.1, 1.1, 7.0, 9.0, 10.3], "optB88-vdW": [0.83, 0.83, 9.9, 11.3, 12.3], "RPBE": [-0.46, 0.0, 13.0, 13.1, 13.1], "log10_prefactor": 18.6}, {"step": "C2* + H* → CHC*", "times": "14", "rev-vdW-DF2": [-0.51, 0.79, 5.5, 6.9, 7.9], "r²SCAN+rVV10": [-0.42, 0.86, 4.7, 6.3, 7.4], "optB88-vdW": [-0.53, 0.82, 5.1, 6.6, 7.6], "RPBE": [-0.57, 0.78, 5.6, 7.0, 7.9], "bonds_at_the_saddle": "C–H 1.46 Å", "log10_prefactor": 13.8}]}]}, "competing_reactions": {"fastest_steps_of_each_reactant_and_ligand": {"Ni(Me-amd)2*": [{"step": "Ni(Me-amd)2* → Ni(CH3NC(CH3)NCH2)(Me-amd)* + H*", "values": "as above"}, {"step": "Ni(Me-amd)2* → Ni(Me-amd)* + Me-amd*", "rev-vdW-DF2": [0.27, 0.94, 5.5, 7.3, 8.5], "r²SCAN+rVV10": [0.03, 0.78, 7.2, 8.7, 9.7], "optB88-vdW": [0.16, 0.85, 6.5, 8.1, 9.2], "RPBE": [-0.67, 0.32, 12.1, 12.7, 13.1], "bonds_at_the_saddle": "Ni–N 2.97 Å", "log10_prefactor": 15.6}, {"step": "Ni(Me-amd)2* + H* → Ni(Me-amd)* + HMe-amd*", "note": "Its top is the highest of several saddles.", "rev-vdW-DF2": [0.55, 1.54, -0.5, 2.4, 4.4], "r²SCAN+rVV10": [0.49, 1.59, -1.0, 2.0, 4.0], "optB88-vdW": [0.45, 1.5, -0.1, 2.7, 4.7], "RPBE": [-0.2, 1.07, 4.5, 6.5, 7.9], "bonds_at_the_saddle": "Ni–N 1.96 Å, N–H 1.43 Å", "log10_prefactor": 15.9}, {"step": "Ni(Me-amd)2* → Ni(Me-amd)2(g)", "rev-vdW-DF2": [3.37, 3.37, -11.2, -5.0, -0.6], "r²SCAN+rVV10": [3.81, 3.81, -15.9, -8.9, -4.0], "optB88-vdW": [3.37, 3.37, -11.2, -5.0, -0.7], "RPBE": [-0.29, 0.0, 13.0, 13.1, 13.1], "log10_prefactor": 24.6}], "CH3CH(CH3)OH*": [{"step": "CH3CH(CH3)OH* → CH3CH(CH3)OH(g)", "rev-vdW-DF2": [0.72, 0.72, 9.5, 10.7, 11.5], "r²SCAN+rVV10": [0.9, 0.9, 7.6, 9.1, 10.1], "optB88-vdW": [0.81, 0.81, 8.6, 9.9, 10.8], "RPBE": [-0.09, 0.0, 13.0, 13.1, 13.1], "log10_prefactor": 17.0}, {"step": "CH3CH(CH3)OH* → CH3CH(CH3)O* + H*", "values": "as above"}, {"step": "CH3CH(CH3)OH* → CH3C(CH3)OH* + H*", "rev-vdW-DF2": [0.13, 0.91, 5.2, 6.6, 7.6], "r²SCAN+rVV10": [0.15, 1.09, 3.4, 5.1, 6.3], "optB88-vdW": [0.2, 0.99, 4.4, 5.9, 7.0], "RPBE": [0.59, 1.13, 2.9, 4.7, 6.0], "bonds_at_the_saddle": "C–H 1.73 Å", "log10_prefactor": 14.6}], "Me-amd*": [{"step": "Me-amd* → CH3NC(CH3)NCH2* + H*", "values": "as above"}]}, "the_precursor_alone": {"about": "One dose and purge of the precursor on the clean face at 400 °C, in rev-vdW-DF2's simulation.", "gases_given_off_less_taken_up_per_nm2": {"H2(g)": 17, "HCN(g)": 9.5, "Ni(Me-amd)2(g)": -2.4, "C2H2(g)": 0.02}, "left_on_each_nm2": {"C2*": 4.7, "C*": 0.093}, "one_of_its_routes": "Ni(Me-amd)2(g) → Ni(s) + 4 HCN(g) + 7 H2(g) + 2 C2*", "steps": [{"step": "Ni(Me-amd)2(g) → Ni(Me-amd)2*", "values": "as above"}, {"step": "Ni(Me-amd)2* → Ni(CH3NC(CH3)NCH2)(Me-amd)* + H*", "values": "as above"}, {"step": "Ni(CH3NC(CH3)NCH2)(Me-amd)* → Ni(Me-amd)* + CH3NC(CH3)NCH2*", "values": "as above"}, {"step": "Ni(Me-amd)* → Ni* + Me-amd*", "values": "as above"}, {"step": "Me-amd* → CH3NC(CH3)NCH2* + H*", "values": "as above"}, {"step": "CH3NC(CH3)NCH2* → CH3NC(CH3)NCH* + H*", "times": "2", "values": "as above"}, {"step": "CH3NC(CH3)NCH* → CH3NC(CH3)NC* + H*", "times": "2", "values": "as above"}, {"step": "CH3NC(CH3)NC* → CH2NC(CH3)NC* + H*", "times": "2", "values": "as above"}, {"step": "CH2NC(CH3)NC* → CHNC(CH3)NC* + H*", "times": "2", "values": "as above"}, {"step": "CHNC(CH3)NC* → CNC(CH3)NC* + H*", "times": "2", "values": "as above"}, {"step": "CNC(CH3)NC* → CNC(CH2)NC* + H*", "times": "2", "values": "as above"}, {"step": "CNC(CH2)NC* → CH2CNC* + CN*", "times": "2", "values": "as above"}, {"step": "CH2CNC* → CH2C* + CN*", "times": "2", "values": "as above"}, {"step": "CH2C* → CHC* + H*", "times": "2", "values": "as above"}, {"step": "CHC* → C2* + H*", "times": "2", "values": "as above"}, {"step": "CN* + H* → HCN*", "times": "4", "rev-vdW-DF2": [-0.07, 1.0, 3.3, 5.2, 6.5], "r²SCAN+rVV10": [0.06, 1.1, 2.3, 4.3, 5.7], "optB88-vdW": [-0.07, 1.02, 3.1, 5.0, 6.3], "RPBE": [-0.09, 1.0, 3.3, 5.2, 6.5], "bonds_at_the_saddle": "C–H 1.66 Å", "log10_prefactor": 13.9}, {"step": "HCN* → HCN(g)", "times": "4", "rev-vdW-DF2": [1.7, 1.7, -0.9, 2.2, 4.3], "r²SCAN+rVV10": [1.92, 1.92, -3.2, 0.3, 2.7], "optB88-vdW": [1.55, 1.55, 0.7, 3.5, 5.4], "RPBE": [0.83, 0.83, 8.3, 9.8, 10.8], "log10_prefactor": 17.1}, {"step": "2 H* → H2*, with no saddle by assumption", "times": "7", "note": "Many starts of H2* fell apart as they relaxed on the learned potential PET-MAD, so the simulation lets it split and rejoin with no saddle, beside any path that has one. DFT didn't test that.", "reaction_energy_eV": {"rev-vdW-DF2": 0.82, "r²SCAN+rVV10": 0.85, "optB88-vdW": 0.79, "RPBE": 0.76}}, {"step": "H2* → H2(g)", "times": "7", "rev-vdW-DF2": [0.26, 0.26, 11.8, 12.2, 12.4], "r²SCAN+rVV10": [0.35, 0.35, 10.9, 11.4, 11.7], "optB88-vdW": [0.2, 0.2, 12.5, 12.7, 12.9], "RPBE": [0.0, 0.0, 13.0, 13.1, 13.1], "log10_prefactor": 14.4}, {"step": "Ni* → Ni(s)", "values": "as above"}]}, "by_thermodynamics": {"about": "Each reactant's most favourable overall reaction by itself or with the film, whatever its rate, among the calculated solids and this network's gases, by rev-vdW-DF2's free energy at 300 °C.", "Ni(Me-amd)2": {"reaction": "Ni(Me-amd)2(g) → Ni(s) + 7/2 C(s) + 2 N2(g) + 9/2 CH4(g)", "electronic energy, and free energy at 200, 300 and 400 °C with each gas at 1 bar, in eV": {"rev-vdW-DF2": [-3.62, -7.42, -8.11, -8.79], "r²SCAN+rVV10": [-3.66, -7.45, -8.15, -8.83], "optB88-vdW": [-3.75, -7.54, -8.24, -8.92], "RPBE": [-4.39, -8.19, -8.88, -9.56]}, "agreement": "The functionals agree on the sign at 300 °C, where they differ by up to 0.77 eV, or 9% of its mean size."}, "CH3CH(CH3)OH": {"reaction": "CH3CH(CH3)OH(g) → 1/2 C(s) + 1/2 CO2(g) + 2 CH4(g)", "electronic energy, and free energy at 200, 300 and 400 °C with each gas at 1 bar, in eV": {"rev-vdW-DF2": [-0.65, -1.7, -1.89, -2.07], "r²SCAN+rVV10": [-0.63, -1.68, -1.87, -2.05], "optB88-vdW": [-0.7, -1.75, -1.94, -2.12], "RPBE": [-0.94, -1.99, -2.18, -2.36]}, "agreement": "The functionals agree on the sign at 300 °C, where they differ by up to 0.31 eV, or 16% of its mean size."}}, "decomposition_in_the_gas": {"method": "Single points in Gaussian bases in our DFT code, on PBE0-D3(BJ) structures, for the single steps that a search with the learned potential OrbMol-v2 found likeliest. Saddles have transition-state theory's rates, and bonds that break without one a ceiling, from rejoining at every collision. The rates are for 10 Pa of the vapour in 100 Pa of N2, and are forward ones alone, so less is lost where the products rejoin. Surfaces, chains and routes of several steps aren't counted, and can be far faster. Against 5 measured rates of silanes' and aluminium alkyls' eliminations at high pressure, the rates were off by a mean factor of 18.1 in ωB97M-V, 19.8 in PBE0-D3(BJ) and 86.0 in r²SCAN-D4. As free-energy barriers, in ωB97M-V, 8 differences between them of over 0.2 eV (0.68 on average) were 29% off, and 100% had the right sign. So ωB97M-V missed our pass mark (tenfold, with differences under 50% off and 85% right in sign). No transition metal's rate was checked, nor the slowing at low pressure. These rates aren't in the simulation.", "Ni(Me-amd)2": {"fastest_at_400_°C": "Ni(Me-amd)2 → NiH(Me-amd) + CH3NC(CH3)NCH2", "doubts": ["Some of these results are doubtful; see the notes after them."], "log10 of a ceiling on the calculated channels' forward rate per second at 200, 300 and 400 °C": {"ωB97M-V": [-7.4, -2.3, 1.3], "PBE0-D3(BJ)": [-8.8, -3.4, 0.4], "r²SCAN-D4": [-7.5, -3.5, -0.3], "ωB97M(2)": [-10.5, -4.7, -1.8], "CCSD(T)": [-9.3, -5.1, -1.8]}, "notes_on_the_results": {"doubts": ["The fastest channel, Ni(Me-amd)2 → NiH(Me-amd) + CH3NC(CH3)NCH2, needs a change of spin, so its real rate may be lower by many powers of ten.", "ωB97M-V's energy of Ni(Me-amd)2 → NiH(Me-amd) + CH3NC(CH3)NCH2 is 43 kJ/mol below CCSD(T)'s 326 (both electronic), so the main value is unsure.", "The energy of Ni(Me-amd)2 → NiH(Me-amd) + CH3NC(CH3)NCH2 by ωB97M(2) lies 43 kJ/mol outside the other functionals' 283 to 305 (all electronic). Either side may be wrong."]}}, "CH3CH(CH3)OH": {"fastest_at_400_°C": "CH3CH(CH3)OH → CH3CHCH2 + H2O", "log10 of the calculated channels' forward rate per second at 200, 300 and 400 °C": {"ωB97M-V": [-16.1, -10.9, -7.3], "PBE0-D3(BJ)": [-15.7, -10.5, -6.9], "r²SCAN-D4": [-14.0, -9.2, -5.6], "ωB97M(2)": [-16.6, -11.3, -7.6], "CCSD(T)": [-16.9, -11.6, -7.8]}}}}, "simulated_growth": {"about": "Simulated every 25 °C. Growth is the metal's atoms a nm² in the last cycle, and counts from 0.15. It's unlimited, as in chemical vapour deposition, if it's over 30 or if a dose of the precursor by itself still deposits over a quarter as much after 200 to 1,900 s of it, on the shared steps, which lack any traps or routes that this cycle's add. That deposit may then still be changing, by tenfold or more. What one reactant deposits otherwise is named at about that share, and etching is a net loss of the metal. Such rates assume an endless supply of gas. Self-limited growth needn't be saturated, since the cycle may clear the residues that stop a reactant by itself. A window is where growth is self-limited, the metal's share of the deposit is within 9 at.% of the film's, the precursor doesn't go on depositing with its residues, and no foreign solid is named. One is named only if it's favoured at the end of every dose (in unlimited growth, of the precursor's), among the elements and the incomplete set of compounds, nearly all binary, that were calculated. The face also has to hold over one atom a nm² of each of its foreign elements, even if only in whole ligands, so a solid may be favoured within a window too. Of several, the one that gains most for each of its atoms is named, though another may be more stable. All four functionals put every checked deposition from a halide, a carbonyl or RuO4 too far uphill, by about half of its enthalpy's mean size, so a lack of growth, or etching, may be false even where they agree.", "doubt": "With no Hubbard U, rev-vdW-DF2 forms NiO from its elements with a static energy of -1.50 eV, 40% less in size than r²SCAN+rVV10's -2.51, so it may miss an oxide. The precursor's carbon has no sink in the model's main runs, so any that stays shuts the face, and limits the growth by assumption. A lack of deposition by the precursor alone, or a window's upper end, is therefore no sign that it's stable. In the other limit, if its carbon can also become graphite with no barrier, which may be too easy, the precursor alone first goes on depositing at 300 °C in rev-vdW-DF2. Only bare C atoms and chains become graphite, so any other fragments can jam the face, and delay that by over 100 K.", "rev-vdW-DF2": {"outcomes": {"50 to 650 °C": "no growth of Ni, with solid C favoured"}, "°C": [100, 150, 200, 250, 300, 350, 400], "Ni in a cycle": [0, 0, 0, 0, 0, 0, 0], "Ni from the precursor alone, with no sink for its carbon": [0, 0, 0, 0, 0, 0, 0], "Ni from the precursor alone, if its residues can form solids, and its carbon graphite, with no barrier": [0, 0, 0, 0.014, 0.46, 2.5, 13], "C left in broken ligands by its first dose": [12, 12, 12, 12, 11, 7.5, 9.5], "at_400_°C_where_the_cycles_give_no_growth": {"left_on_each_nm2": {"C2*": 4.7, "C*": 0.094}, "most_limiting_step": "C2H2* → C2H2(g), in the dose and purge of CH3CH(CH3)OH. Its barrier on the bare face is 2.83 eV. Made ten times faster both ways, it raises the growth a few cycles later from 0.00069 to 0.0088, the most of 30 tried that pile up no residue. Over the last 20 of 200 more cycles the mean growth is 0.0091 with that haste, and 0.00069 without."}}, "r²SCAN+rVV10": {"outcomes": {"50 °C": "no growth of Ni", "75 to 650 °C": "no growth of Ni, with solid C favoured"}, "°C": [100, 150, 200, 250, 300, 350, 400], "Ni in a cycle": [0, 0, 0, 0, 0, 0, 0], "Ni from the precursor alone, with no sink for its carbon": [0, 0, 0, 0, 0, 0, 0], "Ni from the precursor alone, if its residues can form solids, and its carbon graphite, with no barrier": [0, 0, 0, 0.0083, 0.18, 1.8, 8.4], "C left in broken ligands by its first dose": [15, 15, 15, 14, 12, 9.0, 9.4], "at_400_°C_where_the_cycles_give_no_growth": {"left_on_each_nm2": {"C2*": 4.7}, "most_limiting_step": "C2H2* → C2H2(g), in the dose and purge of CH3CH(CH3)OH. Its barrier on the bare face is 2.99 eV. Made ten times faster both ways, it raises the growth a few cycles later from 0.00073 to 0.0056, the most of 26 tried that pile up no residue. Over the last 20 of 200 more cycles the mean growth is 0.0058 with that haste, and 0.00073 without."}}, "optB88-vdW": {"outcomes": {"50 to 550 °C": "no growth of Ni, with solid C favoured", "575 to 650 °C": "self-limited growth, with solid C favoured"}, "°C": [100, 150, 200, 250, 300, 350, 400], "Ni in a cycle": [0, 0, 0, 0, 0, 0, 0.011], "Ni from the precursor alone, with no sink for its carbon": [0, 0, 0, 0, 0.017, 0, 0], "Ni from the precursor alone, if its residues can form solids, and its carbon graphite, with no barrier": [0, 0, 0, 0.0057, 0.35, 2.0, 8.5], "C left in broken ligands by its first dose": [12, 12, 12, 12, 11, 7.1, 9.4], "at_400_°C_where_the_cycles_give_no_growth": {"left_on_each_nm2": {"C2*": 4.7, "C*": 0.14}, "most_limiting_step": "C2H2* → C2H2(g), in the dose and purge of Ni(Me-amd)2. Its barrier on the bare face is 2.65 eV. Made ten times faster both ways, it raises the growth a few cycles later from 0.011 to 1, the most of 28 tried that pile up no residue. Over the last 20 of 200 more cycles the mean growth is 1 with that haste, and 0.011 without."}}, "RPBE": {"outcomes": {"50 to 650 °C": "no growth of Ni"}, "°C": [100, 150, 200, 250, 300, 350, 400], "Ni in a cycle": [0, 0, 0, 0, 0, 0, 0], "Ni from the precursor alone, with no sink for its carbon": [0, 0, 0, 0, 0, 0, 0], "Ni from the precursor alone, if its residues can form solids, and its carbon graphite, with no barrier": [0, 0, 0, 0, 0, 0, 0], "C left in broken ligands by its first dose": [0, 0, 0, 0, 0, 0, 0], "at_400_°C_where_the_cycles_give_no_growth": {"left_on_each_nm2": {}}}, "rev-vdW-DF2, if every adsorbate crowds every other": {"50 to 650 °C": "no growth of Ni, with solid C favoured"}}, "one_simulated_cycle": {"about": "Cycle 18 of rev-vdW-DF2's simulation at 400 °C, on each nm². Only the largest amounts are given.", "doses": [{"dose": "Ni(Me-amd)2", "gases_given_off_less_taken_up": {}, "left_after_its_purge": {"C2*": 4.7, "C*": 0.094}}, {"dose": "CH3CH(CH3)OH", "gases_given_off_less_taken_up": {"CH3CH(CH3)OH(g)": -0.012, "H2(g)": 0.011, "CH3C(CH3)O(g)": 0.011}, "left_after_its_purge": {"C2*": 4.7, "C*": 0.094}}]}, "simulated_window_up_to_400_°C": {"rev-vdW-DF2": "none", "r²SCAN+rVV10": "none", "optB88-vdW": "none", "RPBE": "none", "agreement": "No functional has one.", "rev-vdW-DF2, if every adsorbate crowds every other": "none"}}